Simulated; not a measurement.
{"series": "A molecule breaks one of a surface atom's bonds (the etchant: HF; the proton's relay: NH₃; the atom's end groups: F₃; the atom's bonds to the solid: 1; the earlier steps: 2 × HF; the kind of bond: one to the solid)", "what_changes": "the surface and its site", "about": "These values are gathered from the members' own records, and the series may have further members that aren't given here. A pair of members is compared in the methods that have both. The methods disagree on it if two put it in opposite orders, each by more than any stated margin, and it's otherwise too close to tell if one is within that margin. Signs are counted likewise. A percentage is null where the mean size is within the margin. Agreement between methods doesn't show that they're right.", "quantities": [{"quantity": "the barrier from the lowest earlier minimum on the surface to the saddle, in eV", "methods_and_checks": [{"for": ["Ge(110), with one H on each top Ge atom; site 1; (*Ge)GeF₃; bond to *Ge (a back bond)"], "about": "Plane-wave PAW DFT on slabs in the DFT code, with no zero-point terms. A learned potential proposed the structures, r²SCAN+rVV10 converged them, and any other method is a single point on those. Where 17 saddles from the same search were set against experiments, mostly for small molecules on silicon and metals, r²SCAN+rVV10's energy from the gas was off by 0.38 eV on average (70% of their mean size), and too low in 16. Against seven measured activation energies of eliminations from silanes, halodisilanes and germanes in the gas, r²SCAN+rVV10 with zero-point terms was off by 0.18 eV on average (8%), and missed our mark on the changes between like reactions (0.28 eV off, or about 100% of their mean size). On those molecules ωB97M-V (7%) and CCSD(T) (5%) met our marks. The highest step of one atom's removal didn't predict the measured activation energies of eight whole etches of Si and SiO₂, and missed our mark. Three of those, all by halogens or their atoms, had a stage for which no path to a stable product was found, and the other five were off by 0.8 eV on average (about 80%). RPBE has no dispersion term, so can put a state that dispersion binds, as it does a large adsorbed molecule, far too high. The methods' agreement is therefore also counted without it."}, {"for": ["Si(100)-(2×1), with one H on each dimer atom; site 1; (*Si)SiF₃; bond to *Si (a back bond)", "Si(111), with one H on each top Si atom; site 1; (*Si)SiF₃; bond to *Si (a back bond)", "amorphous SiO₂ with 4.1 OH per nm²; site 1; (*O)SiF₃; bond to *O (a back bond)", "amorphous SiO₂ with 4.1 OH per nm²; site 3; (*O)SiF₃; bond to *O (a back bond)", "α-cristobalite SiO₂(101) with 4.9 single silanols per nm²; site 1; (*O)SiF₃; bond to *O (a back bond)", "β-Si₃N₄(0001) with 6.0 NH₂ and 6.0 NH per nm²; site 1; (*N)SiF₃; bond to *N (a back bond)"], "about": "Plane-wave PAW DFT on slabs in the DFT code, with no zero-point terms. A learned potential proposed the structures, r²SCAN+rVV10 converged them, and any other method is a single point on those. Where 17 saddles from the same search were set against experiments, mostly for small molecules on silicon and metals, r²SCAN+rVV10's energy from the gas was off by 0.38 eV on average (70% of their mean size), and too low in 16. Against seven measured activation energies of eliminations from silanes, halodisilanes and germanes in the gas, r²SCAN+rVV10 with zero-point terms was off by 0.18 eV on average (8%), and missed our mark on the changes between like reactions (0.28 eV off, or about 100% of their mean size). On those molecules ωB97M-V (7%) and CCSD(T) (5%) met our marks. The highest step of one atom's removal didn't predict the measured activation energies of eight whole etches of Si and SiO₂, and missed our mark. Three of those, all by halogens or their atoms, had a stage for which no path to a stable product was found, and the other five were off by 0.8 eV on average (about 80%). RPBE has no dispersion term, so can put a state that dispersion binds, as it does a large adsorbed molecule, far too high. The methods' agreement is therefore also counted without it. A value “on a cluster” is a hybrid's on the slab, corrected to the named method on a cluster that is cut from it, and so isn't independent of that hybrid's."}], "members": [{"member": "Ge(110), with one H on each top Ge atom; site 1; (*Ge)GeF₃; bond to *Ge (a back bond)", "note": "Only a later part of the step has a saddle. Earlier steps left its group in a pit, and the value includes the relief of any strain there."}, {"member": "Si(100)-(2×1), with one H on each dimer atom; site 1; (*Si)SiF₃; bond to *Si (a back bond)", "note": "Its own record lists a doubt. Earlier steps left its group in a pit, and the value includes the relief of any strain there.", "r²SCAN+rVV10": 0.58, "CCSD(T) on a cluster": 0.67, "HSE06-D3(BJ)": 0.57, "rev-vdW-DF2": 0.64, "RPBE": 0.9, "ωB97M-V": 0.64}, {"member": "Si(111), with one H on each top Si atom; site 1; (*Si)SiF₃; bond to *Si (a back bond)", "note": "Earlier steps left its group in a pit, and the value includes the relief of any strain there.", "r²SCAN+rVV10": 0.38, "CCSD(T) on a cluster": 0.47, "HSE06-D3(BJ)": 0.44, "rev-vdW-DF2": 0.46, "RPBE": 0.78, "ωB97M-V on a cluster": 0.4}, {"member": "amorphous SiO₂ with 4.1 OH per nm²; site 1; (*O)SiF₃; bond to *O (a back bond)", "note": "Its own record lists a doubt.", "r²SCAN+rVV10": 0.61, "CCSD(T) on a cluster": 0.58, "HSE06-D3(BJ)": 0.54, "rev-vdW-DF2": 0.5, "RPBE": 0.41, "ωB97M-V": 0.65}, {"member": "amorphous SiO₂ with 4.1 OH per nm²; site 3; (*O)SiF₃; bond to *O (a back bond)", "note": "Only a later part of the step has a saddle. In its adsorbed complex a proton is shared or has passed to a base."}, {"member": "α-cristobalite SiO₂(101) with 4.9 single silanols per nm²; site 1; (*O)SiF₃; bond to *O (a back bond)", "note": "Its own record lists a doubt. In its adsorbed complex a proton is shared or has passed to a base.", "r²SCAN+rVV10": 0.96, "CCSD(T) on a cluster": 0.87, "HSE06-D3(BJ)": 0.97, "rev-vdW-DF2": 1.01, "RPBE": 0.95, "ωB97M-V": 0.89}, {"member": "β-Si₃N₄(0001) with 6.0 NH₂ and 6.0 NH per nm²; site 1; (*N)SiF₃; bond to *N (a back bond)", "note": "Its own record lists a doubt. It counts from a form of the surface 0.13 eV below the prepared one.", "r²SCAN+rVV10": 0.83, "CCSD(T) on a cluster": 0.95, "HSE06-D3(BJ)": 0.86, "rev-vdW-DF2": 0.78, "RPBE": 0.87, "ωB97M-V": 0.9}], "agreement": {"margin": 0.03, "all methods but CCSD(T) on a cluster and RPBE and ωB97M-V on a cluster": {"on_each_member's_sign": {"agree": 5, "disagree": 0}, "on_each_pair's_order": {"agree": 8, "disagree": 0, "too_close_to_tell": 2}}, "all methods": {"on_each_member's_sign": {"agree": 5, "disagree": 0}, "on_each_pair's_order": {"agree": 6, "disagree": 2, "too_close_to_tell": 2}}, "HSE06-D3(BJ) against r²SCAN+rVV10": {"on_each_member's_sign": {"agree": 5, "disagree": 0}, "on_each_pair's_order": {"agree": 9, "disagree": 0, "too_close_to_tell": 1}, "mean_difference": 0.004, "mean_absolute_difference_as_percent_of_the_mean_size": 5.4, "mean_absolute_difference_in_changes_between_members_as_percent_of_their_mean_size": 21.3}, "rev-vdW-DF2 against r²SCAN+rVV10": {"on_each_member's_sign": {"agree": 5, "disagree": 0}, "on_each_pair's_order": {"agree": 9, "disagree": 0, "too_close_to_tell": 1}, "mean_difference": 0.006, "mean_absolute_difference_as_percent_of_the_mean_size": 10.4, "mean_absolute_difference_in_changes_between_members_as_percent_of_their_mean_size": 34.8}, "ωB97M-V against r²SCAN+rVV10": {"on_each_member's_sign": {"agree": 4, "disagree": 0}, "on_each_pair's_order": {"agree": 4, "disagree": 0, "too_close_to_tell": 2}, "mean_difference": 0.025, "mean_absolute_difference_as_percent_of_the_mean_size": 8.1, "mean_absolute_difference_in_changes_between_members_as_percent_of_their_mean_size": 32.4}, "CCSD(T) on a cluster against r²SCAN+rVV10": {"on_each_member's_sign": {"agree": 5, "disagree": 0}, "on_each_pair's_order": {"agree": 8, "disagree": 1, "too_close_to_tell": 1}, "mean_difference": 0.036, "mean_absolute_difference_as_percent_of_the_mean_size": 12.5, "mean_absolute_difference_in_changes_between_members_as_percent_of_their_mean_size": 38.3}, "RPBE against r²SCAN+rVV10": {"on_each_member's_sign": {"agree": 5, "disagree": 0}, "on_each_pair's_order": {"agree": 7, "disagree": 1, "too_close_to_tell": 2}, "mean_difference": 0.11, "mean_absolute_difference_as_percent_of_the_mean_size": 28.9, "mean_absolute_difference_in_changes_between_members_as_percent_of_their_mean_size": 108.5}}}, {"quantity": "the largest rise on the whole way from the reactants to the products, any desorption included, in eV", "methods_and_checks": [{"for": ["Ge(110), with one H on each top Ge atom; site 1; (*Ge)GeF₃; bond to *Ge (a back bond)"], "about": "Plane-wave PAW DFT on slabs in the DFT code, with no zero-point terms. A learned potential proposed the structures, r²SCAN+rVV10 converged them, and any other method is a single point on those. Where 17 saddles from the same search were set against experiments, mostly for small molecules on silicon and metals, r²SCAN+rVV10's energy from the gas was off by 0.38 eV on average (70% of their mean size), and too low in 16. Against seven measured activation energies of eliminations from silanes, halodisilanes and germanes in the gas, r²SCAN+rVV10 with zero-point terms was off by 0.18 eV on average (8%), and missed our mark on the changes between like reactions (0.28 eV off, or about 100% of their mean size). On those molecules ωB97M-V (7%) and CCSD(T) (5%) met our marks. The highest step of one atom's removal didn't predict the measured activation energies of eight whole etches of Si and SiO₂, and missed our mark. Three of those, all by halogens or their atoms, had a stage for which no path to a stable product was found, and the other five were off by 0.8 eV on average (about 80%). RPBE has no dispersion term, so can put a state that dispersion binds, as it does a large adsorbed molecule, far too high. The methods' agreement is therefore also counted without it."}, {"for": ["Si(100)-(2×1), with one H on each dimer atom; site 1; (*Si)SiF₃; bond to *Si (a back bond)", "Si(111), with one H on each top Si atom; site 1; (*Si)SiF₃; bond to *Si (a back bond)", "amorphous SiO₂ with 4.1 OH per nm²; site 1; (*O)SiF₃; bond to *O (a back bond)", "amorphous SiO₂ with 4.1 OH per nm²; site 3; (*O)SiF₃; bond to *O (a back bond)", "α-cristobalite SiO₂(101) with 4.9 single silanols per nm²; site 1; (*O)SiF₃; bond to *O (a back bond)", "β-Si₃N₄(0001) with 6.0 NH₂ and 6.0 NH per nm²; site 1; (*N)SiF₃; bond to *N (a back bond)"], "about": "Plane-wave PAW DFT on slabs in the DFT code, with no zero-point terms. A learned potential proposed the structures, r²SCAN+rVV10 converged them, and any other method is a single point on those. Where 17 saddles from the same search were set against experiments, mostly for small molecules on silicon and metals, r²SCAN+rVV10's energy from the gas was off by 0.38 eV on average (70% of their mean size), and too low in 16. Against seven measured activation energies of eliminations from silanes, halodisilanes and germanes in the gas, r²SCAN+rVV10 with zero-point terms was off by 0.18 eV on average (8%), and missed our mark on the changes between like reactions (0.28 eV off, or about 100% of their mean size). On those molecules ωB97M-V (7%) and CCSD(T) (5%) met our marks. The highest step of one atom's removal didn't predict the measured activation energies of eight whole etches of Si and SiO₂, and missed our mark. Three of those, all by halogens or their atoms, had a stage for which no path to a stable product was found, and the other five were off by 0.8 eV on average (about 80%). RPBE has no dispersion term, so can put a state that dispersion binds, as it does a large adsorbed molecule, far too high. The methods' agreement is therefore also counted without it. A value “on a cluster” is a hybrid's on the slab, corrected to the named method on a cluster that is cut from it, and so isn't independent of that hybrid's."}], "members": [{"member": "Ge(110), with one H on each top Ge atom; site 1; (*Ge)GeF₃; bond to *Ge (a back bond)", "note": "Only a later part of the step has a saddle. Earlier steps left its group in a pit, and the value includes the relief of any strain there."}, {"member": "Si(100)-(2×1), with one H on each dimer atom; site 1; (*Si)SiF₃; bond to *Si (a back bond)", "note": "Its own record lists a doubt. Earlier steps left its group in a pit, and the value includes the relief of any strain there.", "r²SCAN+rVV10": 0.58, "CCSD(T) on a cluster": 0.67, "HSE06-D3(BJ)": 0.57, "rev-vdW-DF2": 0.64, "RPBE": 0.9, "ωB97M-V": 0.64}, {"member": "Si(111), with one H on each top Si atom; site 1; (*Si)SiF₃; bond to *Si (a back bond)", "note": "Earlier steps left its group in a pit, and the value includes the relief of any strain there. It includes the relay's own desorption.", "r²SCAN+rVV10": 0.43, "CCSD(T) on a cluster": 0.47, "HSE06-D3(BJ)": 0.44, "rev-vdW-DF2": 0.46, "RPBE": 0.78, "ωB97M-V on a cluster": 0.43}, {"member": "amorphous SiO₂ with 4.1 OH per nm²; site 1; (*O)SiF₃; bond to *O (a back bond)", "note": "Its own record lists a doubt. It includes the relay's own desorption.", "r²SCAN+rVV10": 1.49, "CCSD(T) on a cluster": 1.19, "HSE06-D3(BJ)": 1.31, "rev-vdW-DF2": 1.24, "RPBE": 0.41, "ωB97M-V": 1.33}, {"member": "amorphous SiO₂ with 4.1 OH per nm²; site 3; (*O)SiF₃; bond to *O (a back bond)", "note": "Only a later part of the step has a saddle. In its adsorbed complex a proton is shared or has passed to a base."}, {"member": "α-cristobalite SiO₂(101) with 4.9 single silanols per nm²; site 1; (*O)SiF₃; bond to *O (a back bond)", "note": "Its own record lists a doubt. In its adsorbed complex a proton is shared or has passed to a base. It includes the relay's own desorption.", "r²SCAN+rVV10": 1.79, "CCSD(T) on a cluster": 1.5, "HSE06-D3(BJ)": 1.67, "rev-vdW-DF2": 1.62, "RPBE": 0.95, "ωB97M-V": 1.6}, {"member": "β-Si₃N₄(0001) with 6.0 NH₂ and 6.0 NH per nm²; site 1; (*N)SiF₃; bond to *N (a back bond)", "note": "Its own record lists a doubt. It counts from a form of the surface 0.13 eV below the prepared one. It includes the relay's own desorption.", "r²SCAN+rVV10": 1.41, "CCSD(T) on a cluster": 1.2, "HSE06-D3(BJ)": 1.34, "rev-vdW-DF2": 1.19, "RPBE": 0.87, "ωB97M-V": 1.36}], "agreement": {"margin": 0.03, "all methods but CCSD(T) on a cluster and RPBE and ωB97M-V on a cluster": {"on_each_member's_sign": {"agree": 5, "disagree": 0}, "on_each_pair's_order": {"agree": 9, "disagree": 0, "too_close_to_tell": 1}}, "all methods": {"on_each_member's_sign": {"agree": 5, "disagree": 0}, "on_each_pair's_order": {"agree": 6, "disagree": 3, "too_close_to_tell": 1}}, "HSE06-D3(BJ) against r²SCAN+rVV10": {"on_each_member's_sign": {"agree": 5, "disagree": 0}, "on_each_pair's_order": {"agree": 9, "disagree": 0, "too_close_to_tell": 1}, "mean_difference": -0.074, "mean_absolute_difference_as_percent_of_the_mean_size": 6.8, "mean_absolute_difference_in_changes_between_members_as_percent_of_their_mean_size": 13.5}, "rev-vdW-DF2 against r²SCAN+rVV10": {"on_each_member's_sign": {"agree": 5, "disagree": 0}, "on_each_pair's_order": {"agree": 10, "disagree": 0}, "mean_difference": -0.11, "mean_absolute_difference_as_percent_of_the_mean_size": 12.8, "mean_absolute_difference_in_changes_between_members_as_percent_of_their_mean_size": 24.0}, "ωB97M-V against r²SCAN+rVV10": {"on_each_member's_sign": {"agree": 4, "disagree": 0}, "on_each_pair's_order": {"agree": 5, "disagree": 0, "too_close_to_tell": 1}, "mean_difference": -0.085, "mean_absolute_difference_as_percent_of_the_mean_size": 8.7, "mean_absolute_difference_in_changes_between_members_as_percent_of_their_mean_size": 23.2}, "CCSD(T) on a cluster against r²SCAN+rVV10": {"on_each_member's_sign": {"agree": 5, "disagree": 0}, "on_each_pair's_order": {"agree": 9, "disagree": 0, "too_close_to_tell": 1}, "mean_difference": -0.134, "mean_absolute_difference_as_percent_of_the_mean_size": 16.3, "mean_absolute_difference_in_changes_between_members_as_percent_of_their_mean_size": 30.6}, "RPBE against r²SCAN+rVV10": {"on_each_member's_sign": {"agree": 5, "disagree": 0}, "on_each_pair's_order": {"agree": 6, "disagree": 3, "too_close_to_tell": 1}, "mean_difference": -0.358, "mean_absolute_difference_as_percent_of_the_mean_size": 54.9, "mean_absolute_difference_in_changes_between_members_as_percent_of_their_mean_size": 110.7}}}, {"quantity": "the saddle's energy from the gas, in eV", "methods_and_checks": [{"for": ["Ge(110), with one H on each top Ge atom; site 1; (*Ge)GeF₃; bond to *Ge (a back bond)"], "about": "Plane-wave PAW DFT on slabs in the DFT code, with no zero-point terms. A learned potential proposed the structures, r²SCAN+rVV10 converged them, and any other method is a single point on those. Where 17 saddles from the same search were set against experiments, mostly for small molecules on silicon and metals, r²SCAN+rVV10's energy from the gas was off by 0.38 eV on average (70% of their mean size), and too low in 16. Against seven measured activation energies of eliminations from silanes, halodisilanes and germanes in the gas, r²SCAN+rVV10 with zero-point terms was off by 0.18 eV on average (8%), and missed our mark on the changes between like reactions (0.28 eV off, or about 100% of their mean size). On those molecules ωB97M-V (7%) and CCSD(T) (5%) met our marks. The highest step of one atom's removal didn't predict the measured activation energies of eight whole etches of Si and SiO₂, and missed our mark. Three of those, all by halogens or their atoms, had a stage for which no path to a stable product was found, and the other five were off by 0.8 eV on average (about 80%). RPBE has no dispersion term, so can put a state that dispersion binds, as it does a large adsorbed molecule, far too high. The methods' agreement is therefore also counted without it."}, {"for": ["Si(100)-(2×1), with one H on each dimer atom; site 1; (*Si)SiF₃; bond to *Si (a back bond)", "Si(111), with one H on each top Si atom; site 1; (*Si)SiF₃; bond to *Si (a back bond)", "amorphous SiO₂ with 4.1 OH per nm²; site 1; (*O)SiF₃; bond to *O (a back bond)", "amorphous SiO₂ with 4.1 OH per nm²; site 3; (*O)SiF₃; bond to *O (a back bond)", "α-cristobalite SiO₂(101) with 4.9 single silanols per nm²; site 1; (*O)SiF₃; bond to *O (a back bond)", "β-Si₃N₄(0001) with 6.0 NH₂ and 6.0 NH per nm²; site 1; (*N)SiF₃; bond to *N (a back bond)"], "about": "Plane-wave PAW DFT on slabs in the DFT code, with no zero-point terms. A learned potential proposed the structures, r²SCAN+rVV10 converged them, and any other method is a single point on those. Where 17 saddles from the same search were set against experiments, mostly for small molecules on silicon and metals, r²SCAN+rVV10's energy from the gas was off by 0.38 eV on average (70% of their mean size), and too low in 16. Against seven measured activation energies of eliminations from silanes, halodisilanes and germanes in the gas, r²SCAN+rVV10 with zero-point terms was off by 0.18 eV on average (8%), and missed our mark on the changes between like reactions (0.28 eV off, or about 100% of their mean size). On those molecules ωB97M-V (7%) and CCSD(T) (5%) met our marks. The highest step of one atom's removal didn't predict the measured activation energies of eight whole etches of Si and SiO₂, and missed our mark. Three of those, all by halogens or their atoms, had a stage for which no path to a stable product was found, and the other five were off by 0.8 eV on average (about 80%). RPBE has no dispersion term, so can put a state that dispersion binds, as it does a large adsorbed molecule, far too high. The methods' agreement is therefore also counted without it. A value “on a cluster” is a hybrid's on the slab, corrected to the named method on a cluster that is cut from it, and so isn't independent of that hybrid's."}], "members": [{"member": "Ge(110), with one H on each top Ge atom; site 1; (*Ge)GeF₃; bond to *Ge (a back bond)", "note": "Only a later part of the step has a saddle. Earlier steps left its group in a pit, and the value includes the relief of any strain there."}, {"member": "Si(100)-(2×1), with one H on each dimer atom; site 1; (*Si)SiF₃; bond to *Si (a back bond)", "note": "Its own record lists a doubt. Earlier steps left its group in a pit, and the value includes the relief of any strain there.", "r²SCAN+rVV10": -0.44, "CCSD(T) on a cluster": -0.18, "HSE06-D3(BJ)": -0.33, "rev-vdW-DF2": -0.27, "RPBE": 0.44, "ωB97M-V": -0.27}, {"member": "Si(111), with one H on each top Si atom; site 1; (*Si)SiF₃; bond to *Si (a back bond)", "note": "Earlier steps left its group in a pit, and the value includes the relief of any strain there.", "r²SCAN+rVV10": -0.57, "CCSD(T) on a cluster": -0.33, "HSE06-D3(BJ)": -0.46, "rev-vdW-DF2": -0.45, "RPBE": 0.33, "ωB97M-V on a cluster": -0.44}, {"member": "amorphous SiO₂ with 4.1 OH per nm²; site 1; (*O)SiF₃; bond to *O (a back bond)", "note": "Its own record lists a doubt.", "r²SCAN+rVV10": -1.09, "CCSD(T) on a cluster": -0.77, "HSE06-D3(BJ)": -0.93, "rev-vdW-DF2": -1.0, "RPBE": -0.23, "ωB97M-V": -0.84}, {"member": "amorphous SiO₂ with 4.1 OH per nm²; site 3; (*O)SiF₃; bond to *O (a back bond)", "note": "Only a later part of the step has a saddle. In its adsorbed complex a proton is shared or has passed to a base."}, {"member": "α-cristobalite SiO₂(101) with 4.9 single silanols per nm²; site 1; (*O)SiF₃; bond to *O (a back bond)", "note": "Its own record lists a doubt. In its adsorbed complex a proton is shared or has passed to a base.", "r²SCAN+rVV10": -0.99, "CCSD(T) on a cluster": -0.72, "HSE06-D3(BJ)": -0.77, "rev-vdW-DF2": -0.81, "RPBE": 0.04, "ωB97M-V": -0.81}, {"member": "β-Si₃N₄(0001) with 6.0 NH₂ and 6.0 NH per nm²; site 1; (*N)SiF₃; bond to *N (a back bond)", "note": "Its own record lists a doubt. It counts from a form of the surface 0.13 eV below the prepared one.", "r²SCAN+rVV10": -0.53, "CCSD(T) on a cluster": -0.14, "HSE06-D3(BJ)": -0.38, "rev-vdW-DF2": -0.47, "RPBE": 0.28, "ωB97M-V": -0.26}], "agreement": {"margin": 0.03, "all methods but CCSD(T) on a cluster and RPBE and ωB97M-V on a cluster": {"on_each_member's_sign": {"agree": 5, "disagree": 0}, "on_each_pair's_order": {"agree": 7, "disagree": 0, "too_close_to_tell": 3}}, "all methods": {"on_each_member's_sign": {"agree": 1, "disagree": 4}, "on_each_pair's_order": {"agree": 7, "disagree": 2, "too_close_to_tell": 1}}, "HSE06-D3(BJ) against r²SCAN+rVV10": {"on_each_member's_sign": {"agree": 5, "disagree": 0}, "on_each_pair's_order": {"agree": 10, "disagree": 0}, "mean_difference": 0.15, "mean_absolute_difference_as_percent_of_the_mean_size": 20.7, "mean_absolute_difference_in_changes_between_members_as_percent_of_their_mean_size": 15.3}, "rev-vdW-DF2 against r²SCAN+rVV10": {"on_each_member's_sign": {"agree": 5, "disagree": 0}, "on_each_pair's_order": {"agree": 9, "disagree": 0, "too_close_to_tell": 1}, "mean_difference": 0.124, "mean_absolute_difference_as_percent_of_the_mean_size": 17.1, "mean_absolute_difference_in_changes_between_members_as_percent_of_their_mean_size": 18.2}, "ωB97M-V against r²SCAN+rVV10": {"on_each_member's_sign": {"agree": 4, "disagree": 0}, "on_each_pair's_order": {"agree": 4, "disagree": 0, "too_close_to_tell": 2}, "mean_difference": 0.218, "mean_absolute_difference_as_percent_of_the_mean_size": 28.5, "mean_absolute_difference_in_changes_between_members_as_percent_of_their_mean_size": 15.4}, "CCSD(T) on a cluster against r²SCAN+rVV10": {"on_each_member's_sign": {"agree": 5, "disagree": 0}, "on_each_pair's_order": {"agree": 9, "disagree": 1}, "mean_difference": 0.296, "mean_absolute_difference_as_percent_of_the_mean_size": 40.9, "mean_absolute_difference_in_changes_between_members_as_percent_of_their_mean_size": 20.5}, "RPBE against r²SCAN+rVV10": {"on_each_member's_sign": {"agree": 1, "disagree": 4}, "on_each_pair's_order": {"agree": 9, "disagree": 1}, "mean_difference": 0.896, "mean_absolute_difference_as_percent_of_the_mean_size": 123.8, "mean_absolute_difference_in_changes_between_members_as_percent_of_their_mean_size": 27.3}}}, {"quantity": "the adsorption energy, in eV", "methods_and_checks": [{"for": ["Ge(110), with one H on each top Ge atom; site 1; (*Ge)GeF₃; bond to *Ge (a back bond)"], "about": "Plane-wave PAW DFT on slabs in the DFT code, with no zero-point terms. A learned potential proposed the structures, r²SCAN+rVV10 converged them, and any other method is a single point on those. Where 17 saddles from the same search were set against experiments, mostly for small molecules on silicon and metals, r²SCAN+rVV10's energy from the gas was off by 0.38 eV on average (70% of their mean size), and too low in 16. Against seven measured activation energies of eliminations from silanes, halodisilanes and germanes in the gas, r²SCAN+rVV10 with zero-point terms was off by 0.18 eV on average (8%), and missed our mark on the changes between like reactions (0.28 eV off, or about 100% of their mean size). On those molecules ωB97M-V (7%) and CCSD(T) (5%) met our marks. The highest step of one atom's removal didn't predict the measured activation energies of eight whole etches of Si and SiO₂, and missed our mark. Three of those, all by halogens or their atoms, had a stage for which no path to a stable product was found, and the other five were off by 0.8 eV on average (about 80%). RPBE has no dispersion term, so can put a state that dispersion binds, as it does a large adsorbed molecule, far too high. The methods' agreement is therefore also counted without it."}, {"for": ["Si(100)-(2×1), with one H on each dimer atom; site 1; (*Si)SiF₃; bond to *Si (a back bond)", "Si(111), with one H on each top Si atom; site 1; (*Si)SiF₃; bond to *Si (a back bond)", "amorphous SiO₂ with 4.1 OH per nm²; site 1; (*O)SiF₃; bond to *O (a back bond)", "amorphous SiO₂ with 4.1 OH per nm²; site 3; (*O)SiF₃; bond to *O (a back bond)", "α-cristobalite SiO₂(101) with 4.9 single silanols per nm²; site 1; (*O)SiF₃; bond to *O (a back bond)", "β-Si₃N₄(0001) with 6.0 NH₂ and 6.0 NH per nm²; site 1; (*N)SiF₃; bond to *N (a back bond)"], "about": "Plane-wave PAW DFT on slabs in the DFT code, with no zero-point terms. A learned potential proposed the structures, r²SCAN+rVV10 converged them, and any other method is a single point on those. Where 17 saddles from the same search were set against experiments, mostly for small molecules on silicon and metals, r²SCAN+rVV10's energy from the gas was off by 0.38 eV on average (70% of their mean size), and too low in 16. Against seven measured activation energies of eliminations from silanes, halodisilanes and germanes in the gas, r²SCAN+rVV10 with zero-point terms was off by 0.18 eV on average (8%), and missed our mark on the changes between like reactions (0.28 eV off, or about 100% of their mean size). On those molecules ωB97M-V (7%) and CCSD(T) (5%) met our marks. The highest step of one atom's removal didn't predict the measured activation energies of eight whole etches of Si and SiO₂, and missed our mark. Three of those, all by halogens or their atoms, had a stage for which no path to a stable product was found, and the other five were off by 0.8 eV on average (about 80%). RPBE has no dispersion term, so can put a state that dispersion binds, as it does a large adsorbed molecule, far too high. The methods' agreement is therefore also counted without it. A value “on a cluster” is a hybrid's on the slab, corrected to the named method on a cluster that is cut from it, and so isn't independent of that hybrid's."}], "members": [{"member": "Ge(110), with one H on each top Ge atom; site 1; (*Ge)GeF₃; bond to *Ge (a back bond)", "note": "Its own record lists a doubt. Its path starts with one bond already parted, for which no saddle was located. Earlier steps left its group in a pit, and the value includes the relief of any strain there.", "r²SCAN+rVV10": -1.06, "HSE06-D3(BJ)": -0.99, "rev-vdW-DF2": -1.04, "RPBE": -0.64, "ωB97M-V": -0.95}, {"member": "Si(100)-(2×1), with one H on each dimer atom; site 1; (*Si)SiF₃; bond to *Si (a back bond)", "note": "Its own record lists a doubt. Earlier steps left its group in a pit, and the value includes the relief of any strain there.", "r²SCAN+rVV10": -0.99, "CCSD(T) on a cluster": -0.85, "HSE06-D3(BJ)": -0.9, "rev-vdW-DF2": -0.92, "RPBE": -0.46, "ωB97M-V": -0.91}, {"member": "Si(111), with one H on each top Si atom; site 1; (*Si)SiF₃; bond to *Si (a back bond)", "note": "Earlier steps left its group in a pit, and the value includes the relief of any strain there.", "r²SCAN+rVV10": -0.95, "CCSD(T) on a cluster": -0.79, "HSE06-D3(BJ)": -0.9, "rev-vdW-DF2": -0.91, "RPBE": -0.45, "ωB97M-V on a cluster": -0.84}, {"member": "amorphous SiO₂ with 4.1 OH per nm²; site 1; (*O)SiF₃; bond to *O (a back bond)", "note": "Its own record lists a doubt.", "r²SCAN+rVV10": -1.4, "CCSD(T) on a cluster": -1.16, "HSE06-D3(BJ)": -1.28, "rev-vdW-DF2": -1.29, "RPBE": -0.65, "ωB97M-V": -1.23}, {"member": "amorphous SiO₂ with 4.1 OH per nm²; site 3; (*O)SiF₃; bond to *O (a back bond)", "note": "Its own record lists a doubt. Its path starts with one bond already parted, for which no saddle was located. In its adsorbed complex a proton is shared or has passed to a base.", "r²SCAN+rVV10": -1.82, "CCSD(T) on a cluster": -1.49, "HSE06-D3(BJ)": -1.72, "rev-vdW-DF2": -1.76, "RPBE": -1.11, "ωB97M-V": -1.57}, {"member": "α-cristobalite SiO₂(101) with 4.9 single silanols per nm²; site 1; (*O)SiF₃; bond to *O (a back bond)", "note": "Its own record lists a doubt. In its adsorbed complex a proton is shared or has passed to a base.", "r²SCAN+rVV10": -1.95, "CCSD(T) on a cluster": -1.59, "HSE06-D3(BJ)": -1.75, "rev-vdW-DF2": -1.81, "RPBE": -0.85, "ωB97M-V": -1.7}, {"member": "β-Si₃N₄(0001) with 6.0 NH₂ and 6.0 NH per nm²; site 1; (*N)SiF₃; bond to *N (a back bond)", "note": "Its own record lists a doubt. It counts from a form of the surface 0.13 eV below the prepared one.", "r²SCAN+rVV10": -1.36, "CCSD(T) on a cluster": -1.09, "HSE06-D3(BJ)": -1.24, "rev-vdW-DF2": -1.25, "RPBE": -0.6, "ωB97M-V": -1.16}], "agreement": {"margin": 0.03, "all methods but RPBE and CCSD(T) on a cluster and ωB97M-V on a cluster": {"on_each_member's_sign": {"agree": 7, "disagree": 0}, "on_each_pair's_order": {"agree": 19, "disagree": 0, "too_close_to_tell": 2}}, "all methods": {"on_each_member's_sign": {"agree": 7, "disagree": 0}, "on_each_pair's_order": {"agree": 17, "disagree": 2, "too_close_to_tell": 2}}, "HSE06-D3(BJ) against r²SCAN+rVV10": {"on_each_member's_sign": {"agree": 7, "disagree": 0}, "on_each_pair's_order": {"agree": 19, "disagree": 0, "too_close_to_tell": 2}, "mean_difference": 0.107, "mean_absolute_difference_as_percent_of_the_mean_size": 7.9, "mean_absolute_difference_in_changes_between_members_as_percent_of_their_mean_size": 11.6}, "rev-vdW-DF2 against r²SCAN+rVV10": {"on_each_member's_sign": {"agree": 7, "disagree": 0}, "on_each_pair's_order": {"agree": 20, "disagree": 0, "too_close_to_tell": 1}, "mean_difference": 0.0786, "mean_absolute_difference_as_percent_of_the_mean_size": 5.8, "mean_absolute_difference_in_changes_between_members_as_percent_of_their_mean_size": 11.0}, "ωB97M-V against r²SCAN+rVV10": {"on_each_member's_sign": {"agree": 6, "disagree": 0}, "on_each_pair's_order": {"agree": 15, "disagree": 0}, "mean_difference": 0.177, "mean_absolute_difference_as_percent_of_the_mean_size": 12.4, "mean_absolute_difference_in_changes_between_members_as_percent_of_their_mean_size": 18.3}, "RPBE against r²SCAN+rVV10": {"on_each_member's_sign": {"agree": 7, "disagree": 0}, "on_each_pair's_order": {"agree": 17, "disagree": 2, "too_close_to_tell": 2}, "mean_difference": 0.681, "mean_absolute_difference_as_percent_of_the_mean_size": 50.1, "mean_absolute_difference_in_changes_between_members_as_percent_of_their_mean_size": 55.6}, "CCSD(T) on a cluster against r²SCAN+rVV10": {"on_each_member's_sign": {"agree": 6, "disagree": 0}, "on_each_pair's_order": {"agree": 15, "disagree": 0}, "mean_difference": 0.25, "mean_absolute_difference_as_percent_of_the_mean_size": 17.7, "mean_absolute_difference_in_changes_between_members_as_percent_of_their_mean_size": 21.8}}}, {"quantity": "the reaction energy, in eV", "methods_and_checks": [{"for": ["Ge(110), with one H on each top Ge atom; site 1; (*Ge)GeF₃; bond to *Ge (a back bond)"], "about": "Plane-wave PAW DFT on slabs in the DFT code, with no zero-point terms. A learned potential proposed the structures, r²SCAN+rVV10 converged them, and any other method is a single point on those. Where 17 saddles from the same search were set against experiments, mostly for small molecules on silicon and metals, r²SCAN+rVV10's energy from the gas was off by 0.38 eV on average (70% of their mean size), and too low in 16. Against seven measured activation energies of eliminations from silanes, halodisilanes and germanes in the gas, r²SCAN+rVV10 with zero-point terms was off by 0.18 eV on average (8%), and missed our mark on the changes between like reactions (0.28 eV off, or about 100% of their mean size). On those molecules ωB97M-V (7%) and CCSD(T) (5%) met our marks. The highest step of one atom's removal didn't predict the measured activation energies of eight whole etches of Si and SiO₂, and missed our mark. Three of those, all by halogens or their atoms, had a stage for which no path to a stable product was found, and the other five were off by 0.8 eV on average (about 80%). RPBE has no dispersion term, so can put a state that dispersion binds, as it does a large adsorbed molecule, far too high. The methods' agreement is therefore also counted without it."}, {"for": ["Si(100)-(2×1), with one H on each dimer atom; site 1; (*Si)SiF₃; bond to *Si (a back bond)", "Si(111), with one H on each top Si atom; site 1; (*Si)SiF₃; bond to *Si (a back bond)", "amorphous SiO₂ with 4.1 OH per nm²; site 1; (*O)SiF₃; bond to *O (a back bond)", "amorphous SiO₂ with 4.1 OH per nm²; site 3; (*O)SiF₃; bond to *O (a back bond)", "α-cristobalite SiO₂(101) with 4.9 single silanols per nm²; site 1; (*O)SiF₃; bond to *O (a back bond)", "β-Si₃N₄(0001) with 6.0 NH₂ and 6.0 NH per nm²; site 1; (*N)SiF₃; bond to *N (a back bond)"], "about": "Plane-wave PAW DFT on slabs in the DFT code, with no zero-point terms. A learned potential proposed the structures, r²SCAN+rVV10 converged them, and any other method is a single point on those. Where 17 saddles from the same search were set against experiments, mostly for small molecules on silicon and metals, r²SCAN+rVV10's energy from the gas was off by 0.38 eV on average (70% of their mean size), and too low in 16. Against seven measured activation energies of eliminations from silanes, halodisilanes and germanes in the gas, r²SCAN+rVV10 with zero-point terms was off by 0.18 eV on average (8%), and missed our mark on the changes between like reactions (0.28 eV off, or about 100% of their mean size). On those molecules ωB97M-V (7%) and CCSD(T) (5%) met our marks. The highest step of one atom's removal didn't predict the measured activation energies of eight whole etches of Si and SiO₂, and missed our mark. Three of those, all by halogens or their atoms, had a stage for which no path to a stable product was found, and the other five were off by 0.8 eV on average (about 80%). RPBE has no dispersion term, so can put a state that dispersion binds, as it does a large adsorbed molecule, far too high. The methods' agreement is therefore also counted without it. A value “on a cluster” is a hybrid's on the slab, corrected to the named method on a cluster that is cut from it, and so isn't independent of that hybrid's."}], "members": [{"member": "Ge(110), with one H on each top Ge atom; site 1; (*Ge)GeF₃; bond to *Ge (a back bond)", "note": "Its own record lists a doubt. Earlier steps left its group in a pit, and the value includes the relief of any strain there.", "r²SCAN+rVV10": -0.34, "HSE06-D3(BJ)": -0.28, "rev-vdW-DF2": -0.3, "RPBE": -1.17, "ωB97M-V": -0.32}, {"member": "Si(100)-(2×1), with one H on each dimer atom; site 1; (*Si)SiF₃; bond to *Si (a back bond)", "note": "Its own record lists a doubt. Earlier steps left its group in a pit, and the value includes the relief of any strain there.", "r²SCAN+rVV10": -1.5, "CCSD(T) on a cluster": -1.54, "HSE06-D3(BJ)": -1.29, "rev-vdW-DF2": -1.37, "RPBE": -1.81, "ωB97M-V": -1.46}, {"member": "Si(111), with one H on each top Si atom; site 1; (*Si)SiF₃; bond to *Si (a back bond)", "note": "Earlier steps left its group in a pit, and the value includes the relief of any strain there.", "r²SCAN+rVV10": -1.73, "CCSD(T) on a cluster": -1.83, "HSE06-D3(BJ)": -1.55, "rev-vdW-DF2": -1.59, "RPBE": -1.99, "ωB97M-V on a cluster": -1.75}, {"member": "amorphous SiO₂ with 4.1 OH per nm²; site 1; (*O)SiF₃; bond to *O (a back bond)", "note": "Its own record lists a doubt.", "r²SCAN+rVV10": -0.21, "CCSD(T) on a cluster": -0.16, "HSE06-D3(BJ)": -0.16, "rev-vdW-DF2": -0.26, "RPBE": -0.48, "ωB97M-V": -0.16}, {"member": "amorphous SiO₂ with 4.1 OH per nm²; site 3; (*O)SiF₃; bond to *O (a back bond)", "note": "Its own record lists a doubt. In its adsorbed complex a proton is shared or has passed to a base. It's to the lowest product found. The path's own is -0.03 eV in r²SCAN+rVV10. r²SCAN+rVV10 chose that product, and in RPBE the record's other one is lower.", "r²SCAN+rVV10": -0.13, "CCSD(T) on a cluster": -0.1, "HSE06-D3(BJ)": -0.02, "rev-vdW-DF2": -0.11, "RPBE": -0.27, "ωB97M-V": -0.11}, {"member": "α-cristobalite SiO₂(101) with 4.9 single silanols per nm²; site 1; (*O)SiF₃; bond to *O (a back bond)", "note": "Its own record lists a doubt. In its adsorbed complex a proton is shared or has passed to a base.", "r²SCAN+rVV10": -0.16, "CCSD(T) on a cluster": -0.09, "HSE06-D3(BJ)": -0.07, "rev-vdW-DF2": -0.19, "RPBE": -0.47, "ωB97M-V": -0.1}, {"member": "β-Si₃N₄(0001) with 6.0 NH₂ and 6.0 NH per nm²; site 1; (*N)SiF₃; bond to *N (a back bond)", "note": "Its own record lists a doubt. It counts from a form of the surface 0.13 eV below the prepared one.", "r²SCAN+rVV10": -0.58, "CCSD(T) on a cluster": -0.63, "HSE06-D3(BJ)": -0.46, "rev-vdW-DF2": -0.59, "RPBE": -1.05, "ωB97M-V": -0.51}], "agreement": {"margin": 0.03, "all methods but RPBE and CCSD(T) on a cluster and ωB97M-V on a cluster": {"on_each_member's_sign": {"agree": 6, "disagree": 0, "too_close_to_tell": 1}, "on_each_pair's_order": {"agree": 20, "disagree": 0, "too_close_to_tell": 1}}, "all methods": {"on_each_member's_sign": {"agree": 6, "disagree": 0, "too_close_to_tell": 1}, "on_each_pair's_order": {"agree": 18, "disagree": 1, "too_close_to_tell": 2}}, "HSE06-D3(BJ) against r²SCAN+rVV10": {"on_each_member's_sign": {"agree": 6, "disagree": 0, "too_close_to_tell": 1}, "on_each_pair's_order": {"agree": 20, "disagree": 0, "too_close_to_tell": 1}, "mean_difference": 0.117, "mean_absolute_difference_as_percent_of_the_mean_size": 17.6, "mean_absolute_difference_in_changes_between_members_as_percent_of_their_mean_size": 9.6}, "rev-vdW-DF2 against r²SCAN+rVV10": {"on_each_member's_sign": {"agree": 7, "disagree": 0}, "on_each_pair's_order": {"agree": 20, "disagree": 0, "too_close_to_tell": 1}, "mean_difference": 0.0343, "mean_absolute_difference_as_percent_of_the_mean_size": 9.0, "mean_absolute_difference_in_changes_between_members_as_percent_of_their_mean_size": 12.0}, "ωB97M-V against r²SCAN+rVV10": {"on_each_member's_sign": {"agree": 6, "disagree": 0}, "on_each_pair's_order": {"agree": 14, "disagree": 0, "too_close_to_tell": 1}, "mean_difference": 0.0433, "mean_absolute_difference_as_percent_of_the_mean_size": 8.9, "mean_absolute_difference_in_changes_between_members_as_percent_of_their_mean_size": 4.6}, "RPBE against r²SCAN+rVV10": {"on_each_member's_sign": {"agree": 7, "disagree": 0}, "on_each_pair's_order": {"agree": 18, "disagree": 1, "too_close_to_tell": 2}, "mean_difference": -0.37, "mean_absolute_difference_as_percent_of_the_mean_size": 55.7, "mean_absolute_difference_in_changes_between_members_as_percent_of_their_mean_size": 32.2}, "CCSD(T) on a cluster against r²SCAN+rVV10": {"on_each_member's_sign": {"agree": 6, "disagree": 0}, "on_each_pair's_order": {"agree": 14, "disagree": 0, "too_close_to_tell": 1}, "mean_difference": -0.00667, "mean_absolute_difference_as_percent_of_the_mean_size": 7.9, "mean_absolute_difference_in_changes_between_members_as_percent_of_their_mean_size": 9.8}}}]}